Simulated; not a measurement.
{"formula": "LaMnSi", "space_group": "P4/nmm", "property": "magnetic ground state among collinear orders", "method": {"name": "r²SCAN", "program": "dft", "known_error": "On metals of V to Ni other than oxides and halides in our tests, it told rightly whether a magnet has a net moment or is an antiferromagnet in 82 of 96, made strong magnets' net moments 14% too large on average, and gave moments to 13 of 22 that have no magnetic order."}, "notes": ["The moments are spins alone, and a site's is that within a sphere whose radius is about 0.4 of its atom's shortest bond.", "r²SCAN can give a metal moments that are too large, or that the real one lacks, and can choose the wrong order.", "r²SCAN's large moments on Mn made several metals' volumes over 5% too large in our tests."], "caution": "Some of these results are doubtful; see the notes after them.", "values": {"magnetic_order": "antiferromagnetic", "kind_of_order_is_decided_in_this_method": true, "net_moment_μB_per_formula_unit": 0.0, "site_moments_μB": {"Mn": [3.64, -3.64]}, "list_of_orders": [{"order": "the ground state's order (spins opposed in all of the Mn–Mn pairs at 2.97 Å, none at 4.20 Å and none at 7.54 Å)", "energy_meV_per_magnetic_atom": -196}, {"order": "spins opposed in all of the Mn–Mn pairs at 2.97 Å, none at 4.20 Å and all at 7.54 Å", "energy_meV_per_magnetic_atom": -115}, {"order": "spins opposed in half of the Mn–Mn pairs at 2.97 Å, half at 4.20 Å and all at 7.54 Å", "energy_meV_per_magnetic_atom": -99}, {"order": "spins opposed in half of the Mn–Mn pairs at 2.97 Å, all at 4.20 Å and all at 7.54 Å", "energy_meV_per_magnetic_atom": -12.2}, {"order": "parallel spins", "energy_meV_per_magnetic_atom": 0}]}, "measured": ["The measured magnetic order is antiferromagnetic, in a C-type pattern, at 4.2 K, by nuclear magnetic resonance, on a single crystal (Sakai et al., arXiv:2601.20281, 2026).", "The measured ordered moment of its Mn atoms is 3.27 μB, at 1.4 K, by neutron diffraction, on a polycrystal (quoted by Sakai et al., arXiv:2601.20281, 2026).", "A real order can be non-collinear, or repeat over a longer distance than any of the few arrangements that are calculated.", "An ordered moment that is measured by neutrons includes the orbital part, and in an antiferromagnet is lowered by zero-point fluctuations of the spins, while a calculated one is the spin within a sphere.", "Measured: saturation moment per atom 0.08 μB (PbFCl type)."], "structure": {"origin_choice": 2, "cell": {"a": 4.203, "c": 7.539}, "sites": [["La", "2c", 0.25, 0.25, 0.3302], ["Mn", "2a", 0.75, 0.25, 0], ["Si", "2c", 0.25, 0.25, 0.8067]], "relaxed_in": "r²SCAN", "starting_structure": "a calculated one from the Materials Project"}, "ground_state": {"method": "r²SCAN", "program": "dft", "energy_above_hull_meV_per_atom": 0}, "notes_on_the_results": {"notes": ["By their coarse meshes of k-points, the list's energies can be several meV off.", "Spins are opposed in all of the Mn–Mn pairs at 2.97 Å and in none at 4.20 Å. The spins form alternating (100) layers, 2.1 Å apart.", "This is the lowest state found from 23 collinear starts. The list's distances and energies, per Mn, are from rougher runs with fewer k-points, on one structure close to the final one. With the two compared states relaxed and with the full k-points, this state lies 146 meV per Mn below parallel spins. The list leaves out further states, from +89 up."]}}